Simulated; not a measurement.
{"formula": "NaPdPS4", "space_group": "I4/mcm", "property": "effective masses", "method": {"name": "r²SCAN without spin–orbit coupling or phonons, as the bare bands' conductivity masses, averaged over each edge's carriers at 300 K", "program": "The DFT code and BoltzTraP2 26.3.1", "known_error": "In our tests against HSE06 with spin–orbit coupling, r²SCAN's mean masses were 8% off for the electrons of 12 semiconductors and 13% off for the holes of nine, which were mostly too light."}, "notes": ["A carrier's mass is the harmonic mean over directions.", "The distance to the next band is the least at one k-point, among the states within 0.1 eV of the edge.", "Coordinates of k are in the reciprocal axes of the conventional cell.", "The remaining notes are on the crystal's structure and ground state.", "The gap in r²SCAN is typically 20 to 30% too narrow, by our tests."], "structure": {"cell": {"a": 7.35, "c": 12.362}, "sites": [["Na", "4a", 0, 0, 0.25], ["Pd", "4d", 0, 0.5, 0], ["P", "4b", 0, 0.5, 0.25], ["S", "16l", 0.1497, 0.6497, 0.1415]], "relaxed_in": "r²SCAN", "starting_structure": "a measured one from the Crystallography Open Database"}, "values": {"electron_mass_mₑ": 0.56, "electron_masses_by_direction_mₑ": {"in the ab plane": 0.94, "along c": 0.31}, "electron_density_of_states_mass_mₑ": 1.4, "effective_density_of_conduction_states_at_300_K_per_cm3": 4.1e+19, "conduction_bottom_at": "zone-boundary point k = (0.5, 0.5, 0)", "distance_to_the_next_conduction_band_eV": 0.27, "hole_mass_mₑ": 1.6, "hole_masses_by_direction_mₑ": {"in the ab plane": 1.9, "along c": 1.2}, "hole_density_of_states_mass_mₑ": 1.6, "effective_density_of_valence_states_at_300_K_per_cm3": 5.1e+19, "valence_top_at": "zone-boundary point k = (0, 0, 1)", "distance_to_the_next_valence_band_eV": 0.44}, "ground_state": {"method": "r²SCAN", "program": "dft", "energy_above_hull_meV_per_atom": 0, "magnetic_order": "none"}, "run_times": {"this_property": ["r²SCAN single point with band energies (14 atoms, 3×3×3 k-mesh, bands at 27 k-points): 9 s on 4 vCPUs (AMD EPYC).", "r²SCAN single point with band energies, 5 runs (14 atoms, 3×3×3 k-mesh): from 9 s (bands at 166 k-points) to 16 s (bands at 320 k-points) on 16 vCPUs (AMD EPYC), summing to 61 s.", "BoltzTraP2, band interpolation and Boltzmann transport (14 atoms, 4 bands, 499 irreducible k-points): 10 s on 4 vCPUs (Intel Xeon).", "Together these used 18 vCPU-minutes."]}}